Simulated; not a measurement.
{"formula": "La3Co13B2", "space_group": "P6/mmm", "property": "electric field gradients and quadrupole couplings", "method": {"name": "r²SCAN", "program": "dft", "known_error": "In our tests on 74 crystals, none a known magnet or with a U, 83 quadrupole couplings lay typically 10% from the measured ones, but small ones can be far off, and in four salts with nearly degenerate d orbitals Fe's Mössbauer splittings were mostly 1.6 to 3 times too large."}, "notes": ["The gradients are for atoms at rest. Vzz is the tensor's principal value of largest size. A coupling is the size of eQVzz/h, for the isotope's tabulated quadrupole moment Q (Stone, IAEA, INDC(NDS)-0833, 2021). A site's number counts its element's sites in the structure's order.", "The gradients are those of the magnetic state, whose order, uneven filling of the orbitals or slight distortion can give a site a gradient or an asymmetry that the structure's symmetry forbids. Where it makes a site's atoms differ, the largest is given. An NQR line leaves out the hyperfine field of that order, which would split it.", "The remaining notes are on the crystal's structure and ground state.", "r²SCAN puts the magnetic metals Cr, Fe and Co too low in energy beside many of their compounds, so one that has been made can seem unstable, most of all where that element is among its competing phases.", "r²SCAN can give a metal moments that are too large, or that the real one lacks, and can choose the wrong order."], "caution": "Some of these results are doubtful; see the notes after them.", "values": {"sites": {"La1": {"Vzz_1e21_V_per_m2": 31.1, "asymmetry": 0.0, "isotope": "139La", "quadrupole_coupling_size_MHz": 155, "highest_NQR_line_MHz": 33.2}, "La2": {"Vzz_1e21_V_per_m2": 12.6, "asymmetry": 0.0, "isotope": "139La", "quadrupole_coupling_size_MHz": 63.0, "highest_NQR_line_MHz": 13.5}, "Co1": {"Vzz_1e21_V_per_m2": 2.57, "asymmetry": 0.25, "isotope": "59Co", "quadrupole_coupling_size_MHz": 26.1, "highest_NQR_line_MHz": 5.55}, "Co2": {"Vzz_1e21_V_per_m2": -5.1, "asymmetry": 0.0, "isotope": "59Co", "quadrupole_coupling_size_MHz": 51.8, "highest_NQR_line_MHz": 11.1}, "Co3": {"Vzz_1e21_V_per_m2": null}, "B": {"Vzz_1e21_V_per_m2": -0.33, "asymmetry": 0.0, "Vzz_axis": "along c", "isotope": "11B", "quadrupole_coupling_size_MHz": 0.321, "highest_NQR_line_MHz": 0.16}}}, "structure": {"cell": {"a": 5.159, "c": 10.553}, "sites": [["La", "1a", 0, 0, 0], ["La", "2e", 0, 0, 0.319], ["Co", "3g", 0.5, 0, 0.5], ["Co", "4h", "1/3", "2/3", 0.3215], ["Co", "6i", 0.5, 0, 0.135], ["B", "2c", "1/3", "2/3", 0]], "relaxed_in": "r²SCAN", "starting_structure": "a guess, made by putting other elements into another crystal's structure, and relaxing or resizing it with learned potentials"}, "ground_state": {"method": "r²SCAN", "program": "dft", "energy_above_hull_meV_per_atom": 94, "magnetic_order": "ferromagnetic"}, "notes_on_the_results": {"notes": ["In 10²¹ V/m², Vzz comes out as +0.57 (asymmetry 0.29) at Co3. That isn't given as a value, since it changes much with the k-points.", "By Löwdin's projections, B's p orbital along the axis of Vzz holds 1.00 electrons, and the two across it 0.89 each on average. These counts move charge from anions to cations, so they compare only between sites with like neighbours, and to about 0.03 electron. In our tests an imbalance of under 0.2 electron followed the gradient poorly.", "At La1, La2, Co1 and Co2, a coarser mesh of k-points may change the gradient by up to a quarter, or by 0.04 × 10²¹ V/m² where it is small."]}, "run_times": {"this_property": ["r²SCAN single point with electric field gradients, 2 runs (18 atoms, spin-polarised): 48 s (500 k-points) and 63 s (882 k-points) on 16 vCPUs (AMD EPYC).", "r²SCAN single point (18 atoms, 600 k-points, spin-polarised): 98 s on 16 vCPUs (Intel Xeon).", "Together these used 56 vCPU-minutes."]}}